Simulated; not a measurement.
{"formula": "Na2Ga2GeO6", "space_group": "C2/m", "property": "doping limits", "method": {"name": "r²SCAN supercells of the charged native defects, at one k-point, corrected for their size, and set against HSE06's band edges", "program": "VASP 6.6.1, with our DFT code for the band edges and the permittivity, and pydefect 0.10.1 for the correction", "known_error": "Where two crystals' limits differed by 0.75 eV or more, the one with the lower value had reached the higher measured carrier density in 26 of 26 p-type pairs, mostly against three oxides, and 36 of 47 n-type ones, and in wide gaps the limits can be too hopeful by 0.7 eV or more."}, "notes": ["The limits are from vacancies of Na, Ga, Ge and O; interstitial Na, Ga, Ge and O; the antisites O on Na, O on Ga, O on Ge, Na on O, Ga on O, Ga on Na, Ge on O, Ge on Na, Ge on Ga, Na on Ga, Na on Ge and Ga on Ge. Net charges are in brackets, with any spin. With its electrons paired, each is taken at its usual charges, or, if it has none, at growing charges of both signs, up to one that is too great for it, and beyond 4 only as far as its ions' full charges lead. Unpaired electrons are tried where one of those states has a level for them. A listed state needn't be the defect's stable one anywhere in the gap, and at a high charge may include carriers that the host traps beside it. The supercell has 88 atoms, and its images lie 10.1 Å apart. There, at one mean-value k-point, away from Γ, VASP relaxed 154 defect structures with PBEsol, and then, with r²SCAN, each defect's best at each charge that it held. A relaxation stops, often at its first step in the second functional, once it is predicted to gain under 4 meV more in the first or 8 meV in the second, and that gain is counted. One that runs out of steps may have up to 50 meV left. The size correction (after Kumagai and Oba) uses a static permittivity of 5.2 to 11.1 by axis.", "A limit is the Fermi level at which the first of these native defects costs nothing, and says nothing of whether a dopant dissolves or is shallow.", "The remaining notes are on the crystal's structure and ground state.", "The gap in r²SCAN is typically 20 to 30% too narrow, by our tests."], "caution": "Some of these results are doubtful; see the notes after them.", "values": {"host_band_gap_eV": 5.15, "p_type_limit_above_valence_band_eV": 2.38, "n_type_limit_below_conduction_band_eV": 1.16, "growth_for_these_limits": "the best for each doping"}, "structure": {"cell": {"a": 5.074, "b": 8.725, "c": 5.719, "beta": 107.57}, "sites": [["Na", "4g", 0, 0.1696, 0], ["Ga", "4h", 0, 0.3344, 0.5], ["Ge", "2c", 0, 0, 0.5], ["O", "4i", 0.254, 0, 0.3145], ["O", "8j", 0.222, 0.1626, 0.6887]], "relaxed_in": "r²SCAN", "starting_structure": "a calculated one from the Alexandria database"}, "ground_state": {"method": "r²SCAN", "program": "our DFT code", "energy_above_hull_meV_per_atom": 12, "magnetic_order": "none"}, "notes_on_the_results": {"notes": ["Aligned by the mean electrostatic potential, HSE06's valence-band top lies 0.80 eV below r²SCAN's, and its conduction-band bottom 0.28 eV above r²SCAN's, whose gap is 4.07 eV with the supercell's settings. The chemical potentials are bounded by the crystal's competing phases, calculated in our DFT code with r²SCAN at 0 K, and by O₂ at 1000 K and 1 bar, with free energies from CODATA and the NIST-JANAF tables. Any lower form of its own formula is ignored. These energies put the crystal 12 meV per atom above its competing phases of other formulas, which is within the functional's error, so it is taken as level with them, which narrows the chemical potentials' range or fixes them.", "p-type limit: 2.38 eV, counted from the valence-band top into the gap. With the Fermi level there, interstitial Na (+) costs nothing. This is with chemical potentials, counted from the elements at 0 K, of −2.47 eV for Na, −3.57 eV for Ga, −3.50 eV for Ge and −1.10 eV for O, in equilibrium with O₂ gas at 1000 K and 1 bar, solid NaGaO₂ from the Materials Project, solid NaGaGeO₄ (structure by analogy) and solid Ga₂O₃ from the Materials Project.", "In that growth, with the Fermi level at the valence-band top, the formation energies, in the order in which the donors would pin it, are −2.38 eV for interstitial Na (+), −2.12 eV for Ge on Ga (+), −3.87 eV for interstitial Ga (3+), −2.18 eV for Ga on Na (2+), −4.30 eV for interstitial Ge (4+), −3.07 eV for Na on O (3+), −3.03 eV for Ge on Na (3+), −1.82 eV for the O vacancy (2+), −3.87 eV for Ga on O (5+), −3.59 eV for Ge on O (6+), −2.10 eV for Ge on O (4+), −2.06 eV for Ga on O (4+, spin 1/2), −2.50 eV for Ge on O (5+, spin 1/2), −1.48 eV for interstitial Ge (3+, spin 1/2), −0.69 eV for Na on O (2+, spin 1/2), −0.42 eV for interstitial Ga (2+, spin 1/2), −0.19 eV for Ge on Na (2+, spin 1/2), −0.25 eV for Ga on O (3+), −0.11 eV for interstitial Ge (2+), 0.62 eV for Ge on O (3+, spin 1/2), 2.93 eV for O on Na (3+), 1.08 eV for the O vacancy (+, spin 1/2), 2.75 eV for O on Na (2+, spin 1/2), 2.92 eV for Ga on O (2+, spin 1/2), 1.54 eV for Ga on Na (+, spin 1/2), 1.67 eV for Ge on Na (+), 3.67 eV for Ge on O (2+), 1.95 eV for Na on O (+), 2.22 eV for interstitial Ga (+), 3.28 eV for O on Na (+), 5.99 eV for Ga on O (+), 6.11 eV for O on Ga (+, spin 1), 7.41 eV for Ge on O (+, spin 1/2) and 7.71 eV for O on Ge (+, spin 1/2). Where a defect costs more at a greater charge, by these energies it never takes that charge with the Fermi level in the gap. Interstitial Na (+) has 6 O at 2.32 to 2.42 Å.", "n-type limit: 1.16 eV, counted from the conduction-band bottom into the gap. With the Fermi level there, Ga on Ge (−) costs nothing. This is with chemical potentials, counted from the elements at 0 K, of −1.57 eV for Na, −0.97 eV for Ga, 0.00 eV for Ge and −2.85 eV for O, in equilibrium with elemental Ge, solid NaGaO₂ from the Materials Project, solid NaGaGeO₄ (structure by analogy) and solid Na₂GeO₃ from the Materials Project. The limit depends on how stable solid NaGaGeO₄ really is, for which only a predicted structure was used.", "In that growth, with the Fermi level at the conduction-band bottom, the formation energies, in the order in which the acceptors would pin it, are −1.16 eV for Ga on Ge (−), −1.13 eV for the Na vacancy (−), −1.08 eV for Na on Ga (2−), −0.82 eV for the Ga vacancy (3−), −0.35 eV for Na on Ge (3−), 0.71 eV for the Ge vacancy (4−), 2.44 eV for the Ge vacancy (3−, spin 1/2), 1.75 eV for the Ga vacancy (2−, spin 1/2), 2.26 eV for Na on Ge (2−, spin 1/2), 4.77 eV for O on Ge (4−), 4.04 eV for O on Ga (3−), 4.30 eV for O on Na (3−), 2.93 eV for O on Na (2−, spin 1/2), 4.02 eV for Ge on O (2−), 6.13 eV for O on Ge (3−, spin 1/2), 6.45 eV for Ga on O (3−), 2.32 eV for Na on Ga (−, spin 1/2), 4.64 eV for interstitial O (2−), 5.48 eV for O on Ga (2−, spin 1/2), 6.06 eV for Ga on O (2−, spin 1/2), 3.78 eV for interstitial O (−, spin 1/2), 3.88 eV for O on Na (−), 8.05 eV for O on Ge (2−), 4.08 eV for Na on O (−), 4.76 eV for Ge on O (−, spin 1/2), 5.89 eV for Ga on O (−), 8.39 eV for O on Ga (−) and 10.96 eV for O on Ge (−, spin 1/2). Where a defect costs more at a greater charge, by these energies it never takes that charge with the Fermi level in the gap. For O on Ge (6−) there is only a rough estimate from PBEsol, by which it would pin the Fermi level later. Ga on Ge (−) has 6 O at 1.98 to 2.02 Å, where Ge had 6 O at 1.90 to 1.93 Å.", "HSE06 often falls short in a gap this wide. DD-RSH-CAM, a hybrid whose exact exchange follows the crystal's screening in r²SCAN, puts the band edges 7.2 eV apart, by our DFT code and without spin–orbit coupling. In oxides that is often 0.5 eV or more too wide. With its edges in place of HSE06's, the same defects would give a p-type limit of 3.87 eV and an n-type limit of 1.70 eV. In our tests on four oxides and nitrides, published n-type limits lay within about 0.2 eV of DD-RSH-CAM's, and three p-type ones between the two hybrids'.", "O on Ga (3+), O on Ga (2+) and O on Ge (2+) are left out, since each doesn't hold that charge here, and takes electrons from the valence band or from distant atoms. O on Ga (5−), O on Ga (4−), Na on O (3−), Na on O (2−), Ga on Ge (3−), Ga on Ge (2−), Ge on O (4−), Ge on O (3−) and Ge on Ga (−) are left out, since each doesn't hold that charge here, and gives electrons to the conduction band or to distant atoms. Whether a defect holds a charge was tested only in PBEsol or r²SCAN, so a state that is left out might be held with the Fermi level between r²SCAN's band edge and HSE06's. One of the runs for O on Ga (5−) gave no usable energy, so a cheaper form may have been missed."]}, "run_times": {"this_property": ["Our DFT code, r²SCAN single point (11 atoms, 84 k-points): 10 s on 4 vCPUs (Intel Xeon).", "Our DFT code, HSE06 single point with band energies (11 atoms, 45 k-points, bands at 3 k-points): 18 s on 16 vCPUs (AMD EPYC).", "Our DFT code, r²SCAN single point with band energies (11 atoms, 180 k-points, bands at 4 k-points): 20 s on 4 vCPUs (Intel Xeon).", "Our DFT code, r²SCAN DFPT Γ-point phonons, permittivity and Born charges with their ground state (11 atoms, 84 k-points, further k-points of its own for the field's response): 32 s on 16 vCPUs (Intel Xeon).", "pydefect, finite-size charge corrections, 216 runs: 2 to 7 s each on 4 vCPUs, summing to 10 min.", "Our DFT code, r²SCAN DFPT permittivity and Born charges with their ground state (11 atoms, 84 k-points, further k-points of its own for the field's response): 13 s on 16 vCPUs (AMD EPYC).", "Our DFT code, RPA@r²SCAN dielectric matrix at one q-point with its ground state (11 atoms, 5 k-points, 1,083 empty bands, 150 eV screening cutoff): 15 s on 16 vCPUs (AMD EPYC).", "Our DFT code, DD-RSH-CAM single point (11 atoms, 45 k-points): 24 s on 16 vCPUs (AMD EPYC).", "Our DFT code, DD-RSH-CAM's screened stand-in single point with band energies (11 atoms, 45 k-points, bands at 3 k-points): 40 s on 16 vCPUs (AMD EPYC).", "Its runs, timed or not, include those on the perfect crystal, and any on an element, but not those behind its hull of competing phases."]}}